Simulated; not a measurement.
{"formula": "Y2Mg6Zr", "space_group": "P6/mmm", "property": "electric field gradients and quadrupole couplings", "method": {"name": "r²SCAN", "program": "dft", "known_error": "In our tests on 74 crystals, none a known magnet or with a U, 83 quadrupole couplings lay typically 10% from the measured ones, but small ones can be far off, and in four salts with nearly degenerate d orbitals Fe's Mössbauer splittings were mostly 1.6 to 3 times too large."}, "notes": ["The gradients are for atoms at rest. Vzz is the tensor's principal value of largest size. A coupling is the size of eQVzz/h, for the isotope's tabulated quadrupole moment Q (Stone, IAEA, INDC(NDS)-0833, 2021).", "The gradients are those of the magnetic state, whose order, uneven filling of the orbitals or slight distortion can give a site a gradient or an asymmetry that the structure's symmetry forbids. Where it makes a site's atoms differ, the largest is given. An NQR line leaves out the hyperfine field of that order, which would split it."], "caution": "Some of these results are doubtful; see the notes after them.", "values": {"sites": {"Y": {"Vzz_1e21_V_per_m2": 1.48, "asymmetry": 0.0}, "Mg": {"Vzz_1e21_V_per_m2": 1.12, "asymmetry": 0.41, "Vzz_axis": "along c", "isotope": "25Mg", "quadrupole_coupling_size_MHz": 5.38, "highest_NQR_line_MHz": 1.57}, "Zr": {"Vzz_1e21_V_per_m2": -10.9, "asymmetry": 0.0, "isotope": "91Zr", "quadrupole_coupling_size_MHz": 46.5, "highest_NQR_line_MHz": 14.0}}}, "structure": {"cell": {"a": 8.877, "c": 3.276}, "sites": [["Y", "2c", "1/3", "2/3", 0], ["Mg", "6k", 0.3253, 0, 0.5], ["Zr", "1a", 0, 0, 0]], "relaxed_in": "r²SCAN", "starting_structure": "a calculated one from the Alexandria database"}, "ground_state": {"method": "r²SCAN", "program": "dft", "energy_above_hull_meV_per_atom": 81, "magnetic_order": "ferromagnetic"}, "notes_on_the_results": {"notes": ["At Y and Zr, a coarser mesh of k-points may change the gradient by up to a quarter, or by 0.04 × 10²¹ V/m² where it is small.", "The remaining notes are on the crystal's structure and ground state.", "DFT often gives a metal weak moments that the real one lacks, so this one's may not be real."]}, "run_times": {"this_property": ["r²SCAN single point with electric field gradients, 2 runs (9 atoms, spin-polarised): 35 s (931 k-points) and 52 s (2,500 k-points) on 16 vCPUs (AMD EPYC)."]}}